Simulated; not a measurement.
{"formula": "KUH2Br8", "space_group": "P-1", "property": "electric field gradients and quadrupole couplings", "method": {"name": "r²SCAN+rVV10", "program": "dft", "known_error": "In our tests on 74 crystals, none a known magnet or with a U, 83 quadrupole couplings lay typically 10% from the measured ones, but small ones can be far off, and in four salts with nearly degenerate d orbitals Fe's Mössbauer splittings were mostly 1.6 to 3 times too large."}, "notes": ["The gradients are for atoms at rest. Vzz is the tensor's principal value of largest size. A coupling is the size of eQVzz/h, for the isotope's tabulated quadrupole moment Q (Stone, IAEA, INDC(NDS)-0833, 2021). A site's number counts its element's sites in the structure's order.", "Spin–orbit coupling is left out, which can move the gradients at and beside U. In our tests it moved some heavy elements' by next to nothing, and Bi's in Bi₂Se₃ by over half.", "The gradients are those of the magnetic state, whose order, uneven filling of the orbitals or slight distortion can give a site a gradient or an asymmetry that the structure's symmetry forbids. Where it makes a site's atoms differ, the largest is given. An NQR line leaves out the hyperfine field of that order, which would split it.", "Our tests had no ²H.", "The remaining notes are on the crystal's structure and ground state.", "A partly filled 5f shell has several states in r²SCAN, and a calculation can end in one that is up to 0.1 eV per atom above the lowest, with another gap and another ranking of the magnetic orders.", "The ground state's moments on uranium are the spins alone, without the orbital moments that spin–orbit coupling brings. The real moments on uranium, and their order, may be quite different, or they may vanish.", "r²SCAN puts the filled 5f levels of uranium too high and the empty ones too low, so the real gap may be much wider than r²SCAN's, as it was by 1.5 to 2 eV in our tests of three dioxides.", "With spin–orbit coupling a gap in r²SCAN+rVV10 is usually too narrow, so it needn't be nearer the real one than the gap without.", "r²SCAN+rVV10 can choose the wrong magnetic order, or give one to a crystal that really has none."], "values": {"sites": {"K": {"Vzz_1e21_V_per_m2": -1.15, "asymmetry": 0.67, "isotope": "39K", "quadrupole_coupling_size_MHz": 1.67, "highest_NQR_line_MHz": 0.895}, "U": {"Vzz_1e21_V_per_m2": null}, "H": {"Vzz_1e21_V_per_m2": 1.66, "asymmetry": 0.02, "isotope": "2H", "quadrupole_coupling_size_MHz": 0.115, "highest_NQR_line_MHz": 0.086}, "Br1": {"Vzz_1e21_V_per_m2": 10.8, "asymmetry": 0.34, "Vzz_axis": "towards a neighbouring U", "isotope": "79Br", "quadrupole_coupling_size_MHz": 80.3, "highest_NQR_line_MHz": 40.9}, "Br2": {"Vzz_1e21_V_per_m2": 10.9, "asymmetry": 0.33, "Vzz_axis": "towards a neighbouring U", "isotope": "79Br", "quadrupole_coupling_size_MHz": 81.6, "highest_NQR_line_MHz": 41.5}, "Br3": {"Vzz_1e21_V_per_m2": 10.6, "asymmetry": 0.72, "Vzz_axis": "at 59° to the line to its nearest atom, an H", "isotope": "79Br", "quadrupole_coupling_size_MHz": 79.4, "highest_NQR_line_MHz": 42.9}, "Br4": {"Vzz_1e21_V_per_m2": 60.8, "asymmetry": 0.12, "Vzz_axis": "towards a neighbouring H", "isotope": "79Br", "quadrupole_coupling_size_MHz": 454, "highest_NQR_line_MHz": 227}}}, "structure": {"cell": {"a": 6.703, "b": 7.063, "c": 9.163, "alpha": 113.27, "beta": 93.62, "gamma": 103.69}, "sites": [["K", "1a", 0, 0, 0], ["U", "1b", 0, 0, 0.5], ["H", "2i", 0.4594, 0.5383, 0.8026], ["Br", "2i", 0.0617, 0.7192, 0.2176], ["Br", "2i", 0.1395, 0.7872, 0.6515], ["Br", "2i", 0.3891, 0.2538, 0.5491], ["Br", "2i", 0.5065, 0.7328, 0.951]], "relaxed_in": "r²SCAN+rVV10", "starting_structure": "a calculated one from the Alexandria database"}, "ground_state": {"method": "r²SCAN+rVV10", "program": "dft", "energy_above_hull_meV_per_atom": 3, "magnetic_order": "antiferromagnetic"}, "notes_on_the_results": {"notes": ["In 10²¹ V/m², Vzz comes out as +3.2 (asymmetry 0.75) at U. That isn't given as a value, since the f shell may be partly filled, and this calculation can't be relied on for which of its orbitals are filled.", "By Löwdin's projections, Br1's p orbital along the axis of Vzz holds 1.66 electrons, and the two across it 1.81 each on average; Br2's p orbital along the axis of Vzz holds 1.66 electrons, and the two across it 1.80 each on average; Br4's p orbital along the axis of Vzz holds 1.34 electrons, and the two across it 1.97 each on average. These counts move charge from anions to cations, so they compare only between sites with like neighbours, and to about 0.03 electron. In our tests such counts followed large changes of a gradient, but not always those of about 10%."]}, "run_times": {"this_property": ["r²SCAN+rVV10 single point with electric field gradients (24 atoms, 60 k-points, spin-polarised): 2.9 min on 16 vCPUs (Intel Xeon).", "r²SCAN+rVV10 single point (24 atoms, 60 k-points, spin-polarised): 4.9 min on 16 vCPUs (Intel Xeon).", "Together these used 2.1 vCPU-hours."]}}